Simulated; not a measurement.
{"formula": "CaVF5", "space_group": "C2/c", "property": "band gap", "method": {"name": "HSE06, without phonons or spin–orbit coupling", "program": "dft", "known_error": "In our tests on 44 magnetic insulators of 3d metals, HSE06 missed the measured gap, mostly an edge of absorption, by 0.7 eV on average, and was usually too wide."}, "notes": ["Excitations within a partly filled d shell can absorb light far below this gap.", "Coordinates of k are in the reciprocal axes of the conventional cell.", "The remaining notes are on the crystal's structure and ground state.", "r²SCAN+U can choose the wrong magnetic order, or give one to a crystal that really has none."], "caution": "The crystal's structure or ground state is in some doubt; see the notes after the results.", "structure": {"cell": {"a": 9.044, "b": 6.463, "c": 7.686, "beta": 115.29}, "sites": [["Ca", "4e", 0, 0.4536, 0.25], ["V", "4a", 0, 0, 0], ["F", "4e", 0, 0.0875, 0.25], ["F", "8f", 0.0118, 0.2956, 0.9686], ["F", "8f", 0.2304, 0.02, 0.6192]], "relaxed_in": "r²SCAN+U (U = 1 eV on V)", "starting_structure": "a calculated one from the Open Quantum Materials Database"}, "values": {"band_gap_eV": 3.66, "gap_type": "direct", "valence_top_at": "zone-boundary point k = (0.5, 0.5, 0)", "conduction_bottom_at": "zone-boundary point k = (0.5, 0.5, 0)", "least_direct_gap_eV": 3.66, "sizes_of_the_largest_moments_within_atomic_spheres_μB": {"V": 1.51}}, "ground_state": {"method": "r²SCAN+U", "program": "dft", "energy_above_hull_meV_per_atom": 0, "band_gap_eV": 1.88, "magnetic_order": "antiferromagnetic"}, "notes_on_the_results": {"notes": ["The remaining notes are on the crystal's structure and ground state.", "The crystal's relaxation moved far from the starting structure."]}, "run_times": {"this_property": ["HSE06 single point with band energies (14 atoms, 45 k-points, bands at 6 k-points, spin-polarised): 89 s on 16 vCPUs (Intel Xeon)."]}}